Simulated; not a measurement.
{"formula": "Rb2SrP2O7", "space_group": "C2/c", "property": "band gap under pressure", "method": {"name": "r²SCAN, from cells of slightly less and more volume with the shape and atoms relaxed, at 0 K", "program": "dft", "known_error": "In our tests of r²SCAN on nine mostly stiff crystals without moments, the gap's dE/d ln V was on average 1.0 eV from the measured one and its dE/dP 7 meV per GPa, though a soft crystal's error per GPa can be many times that."}, "notes": ["The remaining notes are on the crystal's structure and ground state.", "The gap in r²SCAN is typically 20 to 30% too narrow, by our tests."], "values": {"gap_slope_with_pressure_meV_per_GPa": 90.3, "gap_slope_with_log_volume_eV": -4.15, "least_direct_gap_slope_with_log_volume_eV": -4.15, "hydrostatic_bulk_modulus_GPa": 46.0}, "structure": {"cell": {"a": 10.293, "b": 5.884, "c": 13.477, "beta": 107.02}, "sites": [["Rb", "8f", 0.149, 0.2182, 0.6664], ["Sr", "4c", 0.25, 0.25, 0], ["P", "8f", 0.0268, 0.2743, 0.3648], ["O", "4e", 0, 0.1575, 0.25], ["O", "8f", 0.1007, 0.5023, 0.8643], ["O", "8f", 0.115, 0.3058, 0.1234], ["O", "8f", 0.1103, 0.0943, 0.4357]], "relaxed_in": "r²SCAN", "starting_structure": "a measured one from the Crystallography Open Database"}, "ground_state": {"method": "r²SCAN", "program": "dft", "energy_above_hull_meV_per_atom": 0, "band_gap_eV": 5.53, "magnetic_order": "none"}, "notes_on_the_results": {"notes": ["With 2% less and more volume (steps of 0.02 in ln V), and the shape and atoms relaxed, the pressure changes by +0.97 and −0.87 GPa, which is a bulk modulus of 46.0 GPa. Each 1% of volume changes a by 0.26%, b by 0.32% and c by 0.39%, and the angles too.", "The r²SCAN gap changes by +83 meV when squeezed and by −83 meV when stretched, so dE/d ln V is −4.15 eV and dE/dP is 90.3 meV per GPa.", "The gap stays direct, so the least direct gap has nearly the same slope."]}, "run_times": {"this_property": ["r²SCAN relaxation in a fixed cell, 7 runs (24 atoms, 120 k-points): from 14 s (1 step) to 84 s (6 steps) on 16 vCPUs (AMD EPYC), summing to 4.3 min.", "r²SCAN single point with band energies, 3 runs (24 atoms, 30 k-points, bands at 32 k-points): 9 to 10 s each on 16 vCPUs (AMD EPYC), summing to 28 s.", "Together these used 77 vCPU-minutes."]}}